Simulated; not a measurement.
{"formula": "LiCo2Ge", "space_group": "Fm-3m", "property": "plasma frequency and Fermi velocity", "method": {"name": "r²SCAN", "program": "The DFT code and BoltzTraP2 26.3.1", "known_error": "In our tests on 28 metals, its plasma frequencies missed the measured ones by 13% in the median and were mostly too high, most of all in the magnets Fe and FeSn, at 1.7 and 2.6 times the measured."}, "notes": ["BoltzTraP2 interpolated the bands from 266 irreducible k-points. The sums over the Fermi surface are at 300 K, without spin–orbit coupling, averaged over magnetic domains. The plasma frequency is Drude's, unscreened. All electrons are taken to have one mean free path λ, which isn't calculated. Correlations that make electrons heavier are left out.", "These are the figures of the magnetic order that is given, and can change much with that order.", "The remaining notes are on the crystal's structure and ground state.", "r²SCAN puts the magnetic metals Cr, Fe and Co too low in energy beside many of their compounds, so one that has been made can seem unstable, most of all where that element is among its competing phases."], "caution": "The crystal's structure or ground state is in some doubt; see the notes after the results.", "structure": {"cell": {"a": 5.564}, "sites": [["Li", "4a", 0, 0, 0], ["Co", "8c", 0.25, 0.25, 0.25], ["Ge", "4b", 0.5, 0.5, 0.5]], "relaxed_in": "r²SCAN", "starting_structure": "a measured one from the Crystallography Open Database"}, "values": {"plasma_frequency_eV": 4.55, "rms_fermi_velocity_1e5_m_per_s": 5.06, "resistivity_times_mean_free_path_1e-16_ohm_m2": 12.3}, "ground_state": {"method": "r²SCAN", "program": "dft", "energy_above_hull_meV_per_atom": 95, "magnetic_order": "antiferromagnetic"}, "notes_on_the_results": {"notes": ["On their own k-mesh, these sums have 0.33 states per eV and atom at the Fermi level.", "The remaining notes are on the crystal's structure and ground state.", "Its volume ends 6% smaller than in the measured structure from which it began, which is beyond the usual error.", "DFT often gives a metal weak moments that the real one lacks, so this one's may not be real."]}, "run_times": {"this_property": ["r²SCAN single point with band energies, 3 runs (8 atoms, 2,916 k-points, spin-polarised): from 20 s (bands at 98 k-points) to 25 s (bands at 320 k-points) on 16 vCPUs (AMD EPYC), summing to 68 s.", "BoltzTraP2, band interpolation and Boltzmann transport, 2 runs (8 atoms, 12 bands): 12 s (266 irreducible k-points) and 13 s (98 irreducible k-points) on 4 vCPUs (AMD EPYC).", "Together these used 20 vCPU-minutes."]}}